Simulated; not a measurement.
{"formula": "V4Mo2Al3C3", "space_group": "C2/c", "property": "Bader charges", "method": {"name": "r²SCAN, with Bader's analysis of the density", "program": "our DFT code", "known_error": "In our tests on over 100 crystals, our DFT code's and VASP's mean charges of an element differed by 0.01 e in the median, and by about 0.3 e at most, in perchlorates, where our DFT code's match a calculation with all the electrons."}, "notes": ["A Bader charge is not an oxidation state: in a salt it's usually smaller, and in an alloy it also counts how the atoms share the space.", "Our own script averages the atoms' charges, and gives any maximum of the density on a bond between two like atoms of a non-metal or metalloid to those atoms.", "Electrons between the atoms, as in an electride, count as an atom's unless the density has a maximum there."], "structure": {"cell": {"a": 8.804, "b": 5.085, "c": 13.505, "beta": 102.53}, "sites": [["V", "8f", 0.1116, 0.085, 0.0848], ["V", "8f", 0.2226, 0.0825, 0.4152], ["Mo", "8f", 0.0525, 0.4177, 0.9101], ["Al", "4e", 0, 0.9282, 0.25], ["Al", "8f", 0.1727, 0.4104, 0.2503], ["C", "4c", 0.25, 0.25, 0], ["C", "8f", 0.086, 0.2421, 0.5]], "relaxed_in": "r²SCAN", "starting_structure": "a calculated one from the Open Quantum Materials Database"}, "values": {"mean_charges_e": {"V": 1.06, "Mo": 0.31, "Al": 0.03, "C": -1.65}, "mean_basin_volumes_Å3": {"V": 10.1, "Mo": 16.1, "Al": 15.2, "C": 9.8}}, "ground_state": {"method": "r²SCAN", "program": "our DFT code", "energy_above_hull_meV_per_atom": 68, "magnetic_order": "none"}, "run_times": {"this_property": ["Our DFT code, r²SCAN single point with Bader charges (24 atoms, 297 k-points): 32 s on 16 vCPUs (AMD EPYC)."]}}